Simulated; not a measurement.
{"formula": "SiAs2", "space_group": "Pbam", "property": "electric field gradients and quadrupole couplings", "method": {"name": "r²SCAN+rVV10", "program": "dft", "known_error": "In our tests on 74 crystals, 83 quadrupole couplings of various elements lay typically 10% from the measured ones, and within 25% four times in five, though small ones can be far off."}, "notes": ["The gradients are for atoms at rest. Vzz is the tensor's principal value of largest size. A coupling is the size of eQVzz/h, for the isotope's tabulated quadrupole moment Q (Stone, IAEA, INDC(NDS)-0833, 2021). A site's number counts its element's sites in the structure's order.", "The remaining notes are on the crystal's structure and ground state.", "The gap in r²SCAN+rVV10 is typically 20 to 30% too narrow, by our tests."], "caution": "Some of these results are doubtful; see the notes after them.", "structure": {"cell": {"a": 10.171, "b": 15.047, "c": 3.65}, "sites": [["Si", "4g", 0.0918, 0.1462, 0], ["Si", "4h", 0.1897, 0.7641, 0.5], ["As", "4g", 0.1671, 0.2942, 0], ["As", "4g", 0.2277, 0.5449, 0], ["As", "4h", 0.0472, 0.8896, 0.5], ["As", "4h", 0.0983, 0.6141, 0.5]], "relaxed_in": "r²SCAN+rVV10", "starting_structure": "a calculated one from the Materials Project"}, "values": {"sites": {"Si1": {"Vzz_1e21_V_per_m2": -0.59, "asymmetry": 0.67}, "Si2": {"Vzz_1e21_V_per_m2": 0.3, "asymmetry": 0.93}, "As1": {"Vzz_1e21_V_per_m2": -7.89, "asymmetry": 0.01, "Vzz_axis": "at 51° to its shortest bond (to Si)", "isotope": "75As", "quadrupole_coupling_size_MHz": 59.3, "highest_NQR_line_MHz": 29.7}, "As2": {"Vzz_1e21_V_per_m2": -16.9, "asymmetry": 0.23, "Vzz_axis": "at 35° to its shortest bond (to Si)", "isotope": "75As", "quadrupole_coupling_size_MHz": 127, "highest_NQR_line_MHz": 64.0}, "As3": {"Vzz_1e21_V_per_m2": -9.85, "asymmetry": 0.22, "Vzz_axis": "at 59° to its shortest bond (to Si)", "isotope": "75As", "quadrupole_coupling_size_MHz": 74.1, "highest_NQR_line_MHz": 37.4}, "As4": {"Vzz_1e21_V_per_m2": -15.5, "asymmetry": 0.14, "Vzz_axis": "at 44° to its shortest bond (to Si)", "isotope": "75As", "quadrupole_coupling_size_MHz": 116, "highest_NQR_line_MHz": 58.4}}}, "ground_state": {"method": "r²SCAN+rVV10", "program": "dft", "energy_above_hull_meV_per_atom": 0, "magnetic_order": "none"}, "notes_on_the_results": {"notes": ["By Löwdin's projections, As2's p orbital along the axis of Vzz holds 1.30 electrons, and the two across it 0.98 each on average; As3's p orbital along the axis of Vzz holds 1.36 electrons, and the two across it 1.08 each on average; As4's p orbital along the axis of Vzz holds 1.30 electrons, and the two across it 0.99 each on average. These counts move charge from anions to cations, so they compare only between sites with like neighbours, and to about 0.03 electron. In our tests such counts followed large changes of a gradient, but not always those of about 10%.", "Where the asymmetry is near 1, Vzz's sign and axis say little."]}, "run_times": {"this_property": ["r²SCAN+rVV10 single point with electric field gradients (24 atoms, 72 k-points): 19 s on 16 vCPUs (AMD EPYC).", "r²SCAN+rVV10 single point (24 atoms, 72 k-points): 22 s on 16 vCPUs (AMD EPYC).", "Together these used 11 vCPU-minutes."]}}